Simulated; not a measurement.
{"formula": "FeCo", "space_group": "Fd-3m", "property": "phonon-limited electrical resistivity", "method": {"name": "Harmonic phonons and their coupling to each spin's electrons by linear response in PBEsol, without spin–orbit coupling, and then the Boltzmann equation with the spins held in the ground state's order, whose result our own script scales to the converged plasma energies", "program": "dft", "known_error": "It leaves out magnons and disorder of the spins, and in our tests it gave 0.24 to 0.79 times the measured resistivities of seven magnets that are ordered at 300 K, and Fe's current a polarisation of 21%, against 77% measured in a film (arXiv:2412.20531)."}, "notes": ["The resistivity is the ordered model's. Scattering by disorder is left out, and can far outweigh the phonons', so the disordered alloy's may be many times higher.", "The mesh of phonons stands for a supercell 12 Å wide.", "The current is shared between the spins by Ziman's formula, as if only phonons scattered, and no collision flipped a spin.", "Magnons and disorder of the spins are left out. They add to the resistivity and mix the two spins' currents, the more so the nearer the ordering temperature is, which isn't calculated here.", "A magnet's phonons are interpolated plainly, with no correction from the mesh for the Fermi surface, which can put λ a fifth or more off.", "These numbers are for spins that are held in order, which can itself make directions differ. If the real crystal orders only below 300 K, or not at all, then at 300 K its current isn't polarised, and any disordered moments may scatter more than the phonons do.", "It's in PBEsol since we don't run r²SCAN's linear response on magnets.", "The remaining notes are on the crystal's structure and ground state.", "r²SCAN puts the magnetic metals Cr, Fe and Co too low in energy beside many of their compounds, so one that has been made can seem unstable, most of all where that element is among its competing phases.", "r²SCAN can give a metal moments that are too large, or that the real one lacks, and can choose the wrong order."], "caution": "Some of these results are doubtful; see the notes after them.", "values": {"resistivity_300K_microohm_cm": 2.7, "current_weighted_mean_free_path_300K_nm": 50, "currents_spin_polarisation_towards_the_majority_percent": 90, "carriers_by_spin": {"majority": {"plasma_energy_eV": 5.4, "states_at_fermi_level_per_eV_per_atom": 0.16, "electron_phonon_coupling_lambda": 0.081, "transport_electron_phonon_coupling": 0.077}, "minority": {"plasma_energy_eV": 3.9, "states_at_fermi_level_per_eV_per_atom": 0.87, "electron_phonon_coupling_lambda": 0.79, "transport_electron_phonon_coupling": 0.8}}}, "measured": ["Measured on FeCo (phase not stated): resistivity 7 μΩ cm (nominal 50% Fe, 50% Co alloy (Permendur))."], "structure": {"origin_choice": 2, "cell": {"a": 5.663}, "sites": [["Fe", "8a", 0.125, 0.125, 0.125], ["Co", "8b", 0.375, 0.375, 0.375]], "relaxed_in": "r²SCAN", "starting_structure": "an ordered model of a disordered alloy, made by putting other elements into a structure from the Materials Project or the Crystallography Open Database and relaxing it with the learned potential PET-OMat"}, "ground_state": {"method": "r²SCAN", "program": "dft", "energy_above_hull_meV_per_atom": 120, "magnetic_order": "ferromagnetic"}, "notes_on_the_results": {"notes": ["The values aren't for the structure given, but for the one to which it relaxes again in PBEsol, where its volume is 3.8% smaller. The moments within its atoms' spheres are 11% below the ground state's, and its net moment is 4.28 μB per formula unit, against the ground state's 4.68.", "Any mean free path isn't scaled to the converged plasma energies, and its convergence wasn't checked. With an eighth of the points on the mesh for the Fermi surface, the resistivity differs by 4%. For any spin that carries much of the current, the full mesh's density of states is within 3% of the converged one. The phonons' own mesh wasn't refined. The phonons were calculated directly at none of the wavevectors that would double the primitive cell, so an instability there could be missed.", "The remaining notes are on the crystal's structure and ground state.", "The crystal lies 120 meV per atom above another structure of this formula, a measured one (COD 9004229) in space group Pm-3m."]}, "run_times": {"this_property": ["PBEsol single point (4 atoms, 6×6×6 k-mesh, spin-polarised): 3 s on 4 vCPUs (AMD EPYC).", "PBEsol relaxation, 2 runs (4 atoms, spin-polarised): 6 s (9×9×9 k-mesh, 5 steps) and 12 s (17×17×17 k-mesh, 4 steps) on 4 vCPUs (AMD EPYC).", "PBEsol DFPT electron–phonon coupling with its ground state and Boltzmann resistivity (4 atoms, 9×9×9 k-mesh, 3×3×3 q-mesh, 24×24×24 fine k- and q-mesh, spin-polarised): 7.7 min on 16 vCPUs (AMD EPYC).", "Together these used 2.1 vCPU-hours."]}}